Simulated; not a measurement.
{"formula": "RbAgBrF", "space_group": "P-6m2", "property": "effective masses", "method": {"name": "r²SCAN+rVV10 without spin–orbit coupling or phonons, as the bare bands' conductivity masses, averaged over each edge's carriers at 300 K", "program": "The DFT code and BoltzTraP2 26.3.1", "known_error": "In our tests against HSE06 with spin–orbit coupling, r²SCAN's mean masses were 8% off for the electrons of 12 semiconductors and 13% off for the holes of nine, which were mostly too light."}, "notes": ["A carrier's mass is the harmonic mean over directions.", "The distance to the next band is the least at one k-point, among the states within 0.1 eV of the edge.", "The remaining notes are on the crystal's structure and ground state.", "r²SCAN+rVV10 puts Cu's and Ag's filled d levels too high, so such a compound's gap is typically 1 to 2 eV too narrow, and can close."], "structure": {"cell": {"a": 4.751, "c": 4.805}, "sites": [["Rb", "1a", 0, 0, 0], ["Ag", "1d", "1/3", "2/3", 0.5], ["Br", "1f", "2/3", "1/3", 0.5], ["F", "1c", "1/3", "2/3", 0]], "relaxed_in": "r²SCAN+rVV10", "starting_structure": "a calculated one from the Alexandria database"}, "values": {"electron_mass_mₑ": 0.32, "electron_masses_by_direction_mₑ": {"in the ab plane": 0.29, "along c": 0.4}, "electron_density_of_states_mass_mₑ": 0.32, "effective_density_of_conduction_states_at_300_K_per_cm3": 4.5e+18, "conduction_bottom_at": "Γ", "distance_to_the_next_conduction_band_eV": 4.0, "hole_mass_mₑ": 1.4, "hole_masses_by_direction_mₑ": {"in the ab plane": 3.5, "along c": 0.63}, "hole_density_of_states_mass_mₑ": 2.9, "effective_density_of_valence_states_at_300_K_per_cm3": 1.3e+20, "valence_top_at": "H", "distance_to_the_next_valence_band_eV": 1.38}, "ground_state": {"method": "r²SCAN+rVV10", "program": "dft", "energy_above_hull_meV_per_atom": 32, "magnetic_order": "none"}, "notes_on_the_results": {"notes": ["The remaining notes are on the crystal's structure and ground state.", "The crystal's relaxation began in space group Cm with 4 atoms in the primitive cell, and ended within 0.03 Å of the higher symmetry of space group P-6m2."]}, "run_times": {"this_property": ["r²SCAN+rVV10 single point with band energies, 5 runs (4 atoms, 90 k-points): from 9 s (bands at 108 k-points) to 27 s (bands at 320 k-points) on 4 vCPUs (Intel Xeon), summing to 99 s.", "BoltzTraP2, band interpolation and Boltzmann transport (4 atoms, 2 bands, 611 irreducible k-points): 6 s on 4 vCPUs (AMD EPYC).", "Together these used 7.0 vCPU-minutes."]}}